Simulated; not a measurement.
{"formula": "Tl4La3CeSe8", "space_group": "R-3m", "property": "effective masses", "method": {"name": "r²SCAN+rVV10 without spin–orbit coupling or phonons, as the bare bands' conductivity masses, averaged over each edge's carriers at 300 K", "program": "The DFT code and BoltzTraP2 26.3.1"}, "notes": ["A carrier's mass is the harmonic mean over directions.", "The distance to the next band is the least at one k-point, among the states within 0.1 eV of the edge.", "A density-of-states mass is that of one band with both spins which would hold as many carriers.", "Spin–orbit coupling on its heavy atoms can change the masses markedly.", "The moments are held in their order, which a real crystal may have lost at 300 K. Another order, even of nearly the same energy, can halve or double a heavy mass.", "Values are capped at 50 mₑ. A heavier mass is only rough, and the interpolation's noise can make it far too light.", "The calculated cell is nearly 4 copies of a smaller one. That folds the bands, so the next band can be the same one, brought from another wavevector.", "The remaining notes are on the crystal's structure and ground state.", "r²SCAN leaves the 4f electron of trivalent Ce at the Fermi level, which can make an insulator a metal. A partly filled 4f shell has several states in r²SCAN, and a calculation can end in one that is up to 0.1 eV per atom above the lowest.", "r²SCAN+rVV10 can choose the wrong magnetic order, or give one to a crystal that really has none."], "caution": "Some of these results are doubtful; see the notes after them.", "values": {"electron_mass_mₑ": 8.9, "electron_masses_by_direction_mₑ": {"in the ab plane": 6.6, "along c": 32}, "electron_density_of_states_mass_mₑ": 7.1, "effective_density_of_conduction_states_at_300_K_per_cm3": 4.7e+20, "distance_to_the_next_conduction_band_of_its_spin_eV": 0.0, "distance_to_the_conduction_bottom_of_the_other_spin_eV": 0.32, "hole_mass_mₑ": "over 50", "hole_masses_by_direction_mₑ": {"in the ab plane": "over 50", "along c": "over 50"}, "hole_density_of_states_mass_mₑ": 16, "effective_density_of_valence_states_at_300_K_per_cm3": 1.7e+21, "distance_to_the_next_valence_band_of_its_spin_eV": 0.59, "distance_to_the_valence_top_of_the_other_spin_eV": 0.57}, "structure": {"cell": {"a": 8.749, "c": 22.821}, "sites": [["Tl", "3a", 0, 0, 0], ["Tl", "9e", 0.5, 0, 0], ["La", "9d", 0.5, 0, 0.5], ["Ce", "3b", 0, 0, 0.5], ["Se", "6c", 0, 0, 0.2384], ["Se", "18h", 0.1654, 0.8346, 0.5714]], "relaxed_in": "r²SCAN+rVV10", "starting_structure": "a calculated one from the Alexandria database"}, "ground_state": {"method": "r²SCAN+rVV10", "program": "dft", "energy_above_hull_meV_per_atom": 0, "magnetic_order": "ferromagnetic", "kind_of_order_is_decided_in_this_method": false}, "notes_on_the_results": {"notes": ["Holes: 2000 mₑ in the ab plane and 2200 along c, with a harmonic mean of 2000. Their density-of-states mass, that of one band with both spins which would hold as many carriers as all their valleys do, is 16.3 mₑ. At the edge's own wavevector, the next band of its spin lies 0.59 eV lower. Among the states within 0.1 eV of the edge, that vertical distance is no smaller. The other spin's edge lies about 0.57 eV lower.", "The gap of these bands, 0.98 eV, is well under HSE06's, 2.03, so their edges may be other states than the real ones, or have other shapes.", "The conduction band may be cerium's 4f, which r²SCAN misplaces.", "The remaining notes are on the crystal's structure and ground state.", "The magnetic order is undecided, since the lowest states are too close to rank with confidence.", "Beside the open 4f shell of trivalent Ce, the gap in r²SCAN+rVV10 usually opens at the 4f levels, and one of this size was typically a third of HSE06's in our tests."], "on_the_method": {"known_error": "We have no test on magnets or on bands as narrow as its electrons' and holes', whose masses depend strongly on the functional, and whose real carriers often hop as small polarons."}}, "run_times": {"this_property": ["r²SCAN+rVV10 single point with band energies, 4 runs (16 atoms, 72 k-points, spin-polarised): from 9.9 min (bands at 320 k-points) to 16 min (bands at 37 k-points) on 16 vCPUs, summing to 49 min.", "BoltzTraP2, band interpolation and Boltzmann transport (16 atoms, 10 bands, 263 irreducible k-points): 5 s on 4 vCPUs (AMD EPYC).", "Together these used 13 vCPU-hours."]}}